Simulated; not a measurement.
{"material": "β-In₀.₂₅Ga₁.₇₅O₃/β-AlGaO₃ on β-Ga₂O₃(010)", "family": "junctions of β-Ga₂O₃'s alloys", "design": {"substrate": "beta-Ga2O3", "face": "010", "first": "beta-In0.25Ga1.75O3", "second": "beta-AlGaO3"}, "junction": "β-In₀.₂₅Ga₁.₇₅O₃/β-AlGaO₃ on β-Ga₂O₃(010)", "structure": "β-gallia", "substrate": "β-Ga₂O₃", "face": "(010)", "method": {"program": "dft", "version": "0.2.0 for most permittivities and relaxations of superlattices", "settings": "PAW at 520 eV. Each layer is relaxed in r²SCAN as a strained bulk crystal. Its band edges are those of a dielectric-dependent hybrid, which is PBE0 with its share of exact exchange set once to the inverse of the layer's electronic permittivity in r²SCAN. r²SCAN adds the shifts from a finer k-mesh and from spin–orbit coupling. The potentials at the atoms of an r²SCAN superlattice line up the two layers, whose middles are held while the interfaces relax, and the barriers are the mean of its two interfaces'."}, "check_against_measurements": {"summary": "The barrier for electrons was compared with 10 measured junctions of β-(Al,Ga)₂O₃ on β-Ga₂O₃ (Bhuiyan et al., 2020, 2021 and 2023; Wakabayashi et al., 2018), each a valence offset from photoemission plus measured gaps, with up to 52% Al, which was rounded to eighths. Its mean error was 0.07 eV in a value and 0.12 eV in a change between two junctions, but nine of the ten come from one laboratory and are uncertain by 0.15 to 0.2 eV, and four are on (100), which isn't offered here since its calculated value depends by up to 0.2 eV on where the alloy's cell is cut. The barrier for holes, on which the type of alignment rests, failed its check, and the face's effect, alloys with In or more Al, other substrates and the gaps are unchecked.", "properties": {"barrier for electrons": {"bar": "met", "least_change_taken_as_resolved": "0.2 eV"}}, "failed": {"barrier for holes": "an error in a change of 0.133 eV, against a bar of 0.06 and 0.125 for predicting no change"}}, "warnings": "An alloy is one small ordered cell, the interfaces are undoped, and the atoms don't vibrate. Whether a layer could be grown, or would relax its strain, separate or take another structure, is untested.", "definitions": "The barrier for electrons is the second layer's conduction edge less the first's, and that for holes is the first's valence edge less the second's. Of the four methods, the last is the result, and the only one that the check against measurements speaks of. The substrate only sets the lattice in the plane. Strain is positive under tension, against a lattice that in an alloy is interpolated linearly between calculated ones.", "barriers_from_the_first_layer_into_the_second_eV": {"r²SCAN": {"electrons": 1.179, "holes": -0.308}, "HSE06": {"electrons": 1.147, "holes": -0.264}, "dielectric-dependent hybrid": {"electrons": 1.287, "holes": -0.017}, "that hybrid with spin–orbit coupling": {"electrons": 1.287, "holes": -0.017}}, "calculated_alignment": "between straddling and staggered, as one barrier is under 0.1 eV", "layers": [{"material": "β-In₀.₂₅Ga₁.₇₅O₃", "is_an_ordered_model_of_an_alloy": true, "strains_along_the_cell_vectors_in_the_plane_percent": [-0.89, -1.46], "principal_strains_in_the_plane_percent": [-1.8, -0.75], "strain_along_the_growth_percent": 0.91, "mean_bonds_A": {"In–O": 2.131, "Ga–O": 2.003, "Ga–O in tetrahedra": 1.841}, "electronic_permittivity_r2scan": 3.8, "share_of_exact_exchange": 0.263, "orbitals_of_the_edges_r2scan": {"valence": {"O 2p": 0.984, "Ga 3d": 0.012}, "conduction": {"O 2s": 0.313, "O 2p": 0.016, "In 5s": 0.104, "Ga 4s": 0.558, "Ga 4p": 0.008}}, "gap_eV": {"r²SCAN": 2.866, "HSE06": 3.999, "dielectric-dependent hybrid": 4.845, "that hybrid with spin–orbit coupling": 4.846}, "structure_before_relaxing_A": {"symbols": ["O", "O", "O", "O", "O", "O", "O", "O", "O", "O", "O", "O", "In", "Ga", "Ga", "Ga", "Ga", "Ga", "Ga", "Ga"], "cell": [[5.809, 0.0, 0.0], [-2.925066, 11.899769, 0.0], [0.0, 0.0, 3.109887]], "positions": [[0.156354, 1.963462, 0.0], [2.764431, 2.05866, 0.0], [0.04208, 5.902285, 0.0], [2.841854, 5.997484, 0.0], [0.119503, 9.841109, 0.0], [2.72758, 9.936307, 0.0], [4.304387, 0.047599, 1.554943], [1.582036, 3.891225, 1.554943], [4.190113, 3.986423, 1.554943], [-1.306179, 7.913346, 1.554943], [1.301898, 8.008545, 1.554943], [-1.420453, 11.85217, 1.554943], [2.990452, 4.045922, 0.0], [-0.106518, 7.853848, 0.0], [1.356015, 1.903963, 1.554943], [1.527919, 9.995806, 1.554943], [4.354899, 1.070979, 0.0], [-1.470965, 10.82879, 0.0], [-0.008432, 4.878905, 1.554943], [2.892366, 7.020864, 1.554943]]}, "structure_after_relaxing_A": {"symbols": ["O", "O", "O", "O", "O", "O", "O", "O", "O", "O", "O", "O", "In", "Ga", "Ga", "Ga", "Ga", "Ga", "Ga", "Ga"], "cell": [[5.809, 0.0, 0.0], [-2.925066, 11.899769, 0.0], [0.0, 0.0, 3.114015]], "positions": [[0.124388, 1.845906, 0.0], [2.699925, 1.914198, 0.0], [0.081473, 5.960516, -0.0], [2.884806, 6.1848, -0.0], [0.124481, 9.860143, -0.0], [2.716073, 9.915965, 0.0], [4.298058, 0.012219, 1.557008], [1.491757, 3.828511, 1.557008], [4.354042, 3.953221, 1.557008], [-1.255547, 7.968567, 1.557008], [1.29488, 8.059449, 1.557008], [-1.4658, 11.780909, 1.557008], [2.986466, 4.070566, -0.0], [-0.081876, 7.893461, -0.0], [1.287049, 1.800405, 1.557008], [1.520232, 10.016515, 1.557008], [4.311477, 0.996902, 0.0], [-1.484358, 10.798468, 0.0], [0.034155, 4.96661, 1.557008], [2.917659, 7.170362, 1.557008]]}}, {"material": "β-AlGaO₃", "is_an_ordered_model_of_an_alloy": true, "strains_along_the_cell_vectors_in_the_plane_percent": [1.66, 1.85], "principal_strains_in_the_plane_percent": [1.64, 1.93], "strain_along_the_growth_percent": -1.58, "mean_bonds_A": {"Al–O": 1.942, "Ga–O in tetrahedra": 1.854}, "electronic_permittivity_r2scan": 3.37, "share_of_exact_exchange": 0.297, "orbitals_of_the_edges_r2scan": {"valence": {"O 2p": 0.981, "Ga 4p": 0.008}, "conduction": {"O 2s": 0.3, "O 2p": 0.061, "Al 3s": 0.198, "Ga 4s": 0.422, "Ga 4p": 0.018}}, "gap_eV": {"r²SCAN": 3.737, "HSE06": 4.881, "dielectric-dependent hybrid": 6.115, "that hybrid with spin–orbit coupling": 6.116}, "structure_before_relaxing_A": {"symbols": ["O", "O", "O", "O", "O", "O", "O", "O", "O", "O", "O", "O", "Al", "Al", "Al", "Al", "Ga", "Ga", "Ga", "Ga"], "cell": [[5.809, 0.0, 0.0], [-2.925066, 11.899769, 0.0], [0.0, 0.0, 2.942612]], "positions": [[0.156354, 1.963462, 0.0], [2.764431, 2.05866, 0.0], [0.04208, 5.902285, 0.0], [2.841854, 5.997484, 0.0], [0.119503, 9.841109, 0.0], [2.72758, 9.936307, 0.0], [4.304387, 0.047599, 1.471306], [1.582036, 3.891225, 1.471306], [4.190113, 3.986423, 1.471306], [-1.306179, 7.913346, 1.471306], [1.301898, 8.008545, 1.471306], [-1.420453, 11.85217, 1.471306], [2.990452, 4.045922, 0.0], [-0.106518, 7.853848, 0.0], [1.356015, 1.903963, 1.471306], [1.527919, 9.995806, 1.471306], [4.354899, 1.070979, 0.0], [-1.470965, 10.82879, 0.0], [-0.008432, 4.878905, 1.471306], [2.892366, 7.020864, 1.471306]]}, "structure_after_relaxing_A": {"symbols": ["O", "O", "O", "O", "O", "O", "O", "O", "O", "O", "O", "O", "Al", "Al", "Al", "Al", "Ga", "Ga", "Ga", "Ga"], "cell": [[5.809, 0.0, 0.0], [-2.925066, 11.899769, 0.0], [0.0, 0.0, 2.927117]], "positions": [[0.203395, 1.934882, 0.0], [2.757639, 2.091436, -0.0], [0.047462, 5.9645, 0.0], [2.836473, 5.935269, 0.0], [0.126295, 9.808333, 0.0], [2.680539, 9.964887, 0.0], [4.299005, -0.014615, 1.463558], [1.588828, 3.858448, 1.463558], [4.143072, 4.015002, 1.463558], [-1.259138, 7.884767, 1.463558], [1.295106, 8.041321, 1.463558], [-1.415071, 11.914385, 1.463558], [2.954693, 4.054115, 0.0], [-0.070759, 7.845654, -0.0], [1.391774, 1.89577, 1.463558], [1.49216, 10.003999, 1.463558], [4.36664, 1.090225, 0.0], [-1.482705, 10.809544, 0.0], [-0.020172, 4.85966, 1.463558], [2.904107, 7.040109, 1.463558]]}}], "superlattice": {"thicknesses_A": {"β-AlGaO₃": 10.2, "β-In₀.₂₅Ga₁.₇₅O₃": 10.9}, "atoms_held": [2, 5, 9, 12, 16, 19, 22, 25, 29, 32, 36, 39, 44, 47, 50, 53, 58, 61, 64, 67, 71, 74, 78, 81, 85, 88, 93, 96, 100, 103, 107, 110, 113, 116, 121, 124, 127, 130, 135, 138], "structure_before_relaxing_A": {"symbols": ["O", "O", "O", "O", "O", "O", "O", "O", "O", "O", "O", "O", "O", "O", "O", "O", "O", "O", "O", "O", "O", "O", "O", "O", "O", "O", "O", "O", "O", "O", "O", "O", "O", "O", "O", "O", "O", "O", "O", "O", "O", "O", "Al", "Al", "Al", "Al", "Al", "Al", "Al", "Al", "Al", "Al", "Al", "Al", "Al", "Al", "Ga", "Ga", "Ga", "Ga", "Ga", "Ga", "Ga", "Ga", "Ga", "Ga", "Ga", "Ga", "Ga", "Ga", "O", "O", "O", "O", "O", "O", "O", "O", "O", "O", "O", "O", "O", "O", "O", "O", "O", "O", "O", "O", "O", "O", "O", "O", "O", "O", "O", "O", "O", "O", "O", "O", "O", "O", "O", "O", "O", "O", "O", "O", "O", "O", "In", "In", "In", "Ga", "Ga", "Ga", "Ga", "Ga", "Ga", "Ga", "Ga", "Ga", "Ga", "Ga", "Ga", "Ga", "Ga", "Ga", "Ga", "Ga", "Ga", "Ga", "Ga", "Ga", "Ga", "Ga", "Ga", "Ga"], "cell": [[5.809, 0.0, 0.0], [-2.925066, 11.899769, 0.0], [0.0, 0.0, 21.143962]], "positions": [[0.203395, 1.934882, 0.0], [0.203395, 1.934882, 2.927117], [0.203395, 1.934882, 5.854234], [0.203395, 1.934882, 8.781351], [2.757639, 2.091436, 2.927117], [2.757639, 2.091436, 5.854234], [2.757639, 2.091436, 8.781351], [0.047462, 5.9645, 0.0], [0.047462, 5.9645, 2.927117], [0.047462, 5.9645, 5.854234], [0.047462, 5.9645, 8.781351], [2.836473, 5.935269, 2.927117], [2.836473, 5.935269, 5.854234], [2.836473, 5.935269, 8.781351], [0.126295, 9.808333, 0.0], [0.126295, 9.808333, 2.927117], [0.126295, 9.808333, 5.854234], [0.126295, 9.808333, 8.781351], [2.680539, 9.964887, 2.927117], [2.680539, 9.964887, 5.854234], [2.680539, 9.964887, 8.781351], [1.373939, 11.885154, 1.463558], [1.373939, 11.885154, 4.390675], [1.373939, 11.885154, 7.317792], [1.588828, 3.858448, 1.463558], [1.588828, 3.858448, 4.390675], [1.588828, 3.858448, 7.317792], [1.588828, 3.858448, 10.244909], [4.143072, 4.015002, 1.463558], [4.143072, 4.015002, 4.390675], [4.143072, 4.015002, 7.317792], [-1.259138, 7.884767, 1.463558], [-1.259138, 7.884767, 4.390675], [-1.259138, 7.884767, 7.317792], [-1.259138, 7.884767, 10.244909], [1.295106, 8.041321, 1.463558], [1.295106, 8.041321, 4.390675], [1.295106, 8.041321, 7.317792], [1.509995, 0.014616, 1.463558], [1.509995, 0.014616, 4.390675], [1.509995, 0.014616, 7.317792], [1.509995, 0.014616, 10.244909], [2.954693, 4.054115, 0.0], [2.954693, 4.054115, 2.927117], [2.954693, 4.054115, 5.854234], [2.954693, 4.054115, 8.781351], [-0.070759, 7.845654, 2.927117], [-0.070759, 7.845654, 5.854234], [-0.070759, 7.845654, 8.781351], [1.391774, 1.89577, 1.463558], [1.391774, 1.89577, 4.390675], [1.391774, 1.89577, 7.317792], [1.49216, 10.003999, 1.463558], [1.49216, 10.003999, 4.390675], [1.49216, 10.003999, 7.317792], [1.49216, 10.003999, 10.244909], [4.36664, 1.090225, 0.0], [4.36664, 1.090225, 2.927117], [4.36664, 1.090225, 5.854234], [4.36664, 1.090225, 8.781351], [-1.482705, 10.809544, 2.927117], [-1.482705, 10.809544, 5.854234], [-1.482705, 10.809544, 8.781351], [-0.020172, 4.85966, 1.463558], [-0.020172, 4.85966, 4.390675], [-0.020172, 4.85966, 7.317792], [2.904107, 7.040109, 1.463558], [2.904107, 7.040109, 4.390675], [2.904107, 7.040109, 7.317792], [2.904107, 7.040109, 10.244909], [0.124388, 1.845906, 11.801917], [0.124388, 1.845906, 14.915932], [0.124388, 1.845906, 18.029947], [2.699925, 1.914198, 11.801917], [2.699925, 1.914198, 14.915932], [2.699925, 1.914198, 18.029947], [2.699925, 1.914198, -0.0], [0.081473, 5.960516, 11.801917], [0.081473, 5.960516, 14.915932], [0.081473, 5.960516, 18.029947], [2.884806, 6.1848, 11.801917], [2.884806, 6.1848, 14.915932], [2.884806, 6.1848, 18.029947], [2.884806, 6.1848, -0.0], [0.124481, 9.860143, 11.801917], [0.124481, 9.860143, 14.915932], [0.124481, 9.860143, 18.029947], [2.716073, 9.915965, 11.801917], [2.716073, 9.915965, 14.915932], [2.716073, 9.915965, 18.029947], [2.716073, 9.915965, -0.0], [4.298058, 0.012219, 10.24491], [4.298058, 0.012219, 13.358925], [4.298058, 0.012219, 16.47294], [4.298058, 0.012219, 19.586955], [1.491757, 3.828511, 13.358925], [1.491757, 3.828511, 16.47294], [1.491757, 3.828511, 19.586955], [4.354042, 3.953221, 10.24491], [4.354042, 3.953221, 13.358925], [4.354042, 3.953221, 16.47294], [4.354042, 3.953221, 19.586955], [-1.255547, 7.968567, 13.358925], [-1.255547, 7.968567, 16.47294], [-1.255547, 7.968567, 19.586955], [1.29488, 8.059449, 10.24491], [1.29488, 8.059449, 13.358925], [1.29488, 8.059449, 16.47294], [1.29488, 8.059449, 19.586955], [-1.4658, 11.780909, 13.358925], [-1.4658, 11.780909, 16.47294], [-1.4658, 11.780909, 19.586955], [2.986466, 4.070566, 11.801917], [2.986466, 4.070566, 14.915932], [2.986466, 4.070566, 18.029947], [-0.081876, 7.893461, 11.801917], [-0.081876, 7.893461, 14.915932], [-0.081876, 7.893461, 18.029947], [-0.081876, 7.893461, -0.0], [1.287049, 1.800405, 10.24491], [1.287049, 1.800405, 13.358925], [1.287049, 1.800405, 16.47294], [1.287049, 1.800405, 19.586955], [1.520232, 10.016515, 13.358925], [1.520232, 10.016515, 16.47294], [1.520232, 10.016515, 19.586955], [4.311477, 0.996902, 11.801917], [4.311477, 0.996902, 14.915932], [4.311477, 0.996902, 18.029947], [-1.484358, 10.798468, 11.801917], [-1.484358, 10.798468, 14.915932], [-1.484358, 10.798468, 18.029947], [-1.484358, 10.798468, -0.0], [0.034155, 4.96661, 10.24491], [0.034155, 4.96661, 13.358925], [0.034155, 4.96661, 16.47294], [0.034155, 4.96661, 19.586955], [2.917659, 7.170362, 13.358925], [2.917659, 7.170362, 16.47294], [2.917659, 7.170362, 19.586955]]}, "structure_after_relaxing_A": {"symbols": ["O", "O", "O", "O", "O", "O", "O", "O", "O", "O", "O", "O", "O", "O", "O", "O", "O", "O", "O", "O", "O", "O", "O", "O", "O", "O", "O", "O", "O", "O", "O", "O", "O", "O", "O", "O", "O", "O", "O", "O", "O", "O", "Al", "Al", "Al", "Al", "Al", "Al", "Al", "Al", "Al", "Al", "Al", "Al", "Al", "Al", "Ga", "Ga", "Ga", "Ga", "Ga", "Ga", "Ga", "Ga", "Ga", "Ga", "Ga", "Ga", "Ga", "Ga", "O", "O", "O", "O", "O", "O", "O", "O", "O", "O", "O", "O", "O", "O", "O", "O", "O", "O", "O", "O", "O", "O", "O", "O", "O", "O", "O", "O", "O", "O", "O", "O", "O", "O", "O", "O", "O", "O", "O", "O", "O", "O", "In", "In", "In", "Ga", "Ga", "Ga", "Ga", "Ga", "Ga", "Ga", "Ga", "Ga", "Ga", "Ga", "Ga", "Ga", "Ga", "Ga", "Ga", "Ga", "Ga", "Ga", "Ga", "Ga", "Ga", "Ga", "Ga", "Ga"], "cell": [[5.809, 0.0, 0.0], [-2.925066, 11.899769, 0.0], [0.0, 0.0, 21.143962]], "positions": [[0.183628, 1.896025, 0.008076], [0.20706, 1.925937, 2.917522], [0.203395, 1.934882, 5.854234], [0.171124, 1.893186, 8.73709], [2.759903, 2.087797, 2.920354], [2.757639, 2.091436, 5.854234], [2.76962, 2.081682, 8.742382], [0.059813, 5.940723, -0.039857], [0.045432, 5.957928, 2.914625], [0.047462, 5.9645, 5.854234], [0.07037, 6.004606, 8.781588], [2.823974, 5.931711, 2.920282], [2.836473, 5.935269, 5.854234], [2.844659, 5.953005, 8.824625], [0.126596, 9.847316, 0.003275], [0.124821, 9.810935, 2.924898], [0.126295, 9.808333, 5.854234], [0.126078, 9.811787, 8.78376], [2.678355, 9.984029, 2.92538], [2.680539, 9.964887, 5.854234], [2.66515, 9.960119, 8.797727], [1.375125, 11.881706, 1.433966], [1.373939, 11.885154, 4.390675], [1.366635, 11.873519, 7.316247], [1.586711, 3.858528, 1.451146], [1.588828, 3.858448, 4.390675], [1.589923, 3.864561, 7.310071], [1.555778, 3.866483, 10.15383], [4.130758, 4.034812, 1.472628], [4.143072, 4.015002, 4.390675], [4.146177, 4.038059, 7.288361], [-1.295628, 7.88422, 1.498575], [-1.259138, 7.884767, 4.390675], [-1.260785, 7.889404, 7.318089], [-1.258946, 7.918544, 10.229882], [1.311086, 8.050328, 1.4905], [1.295106, 8.041321, 4.390675], [1.299611, 8.044435, 7.315819], [1.515869, 0.009031, 1.435033], [1.509995, 0.014616, 4.390675], [1.508766, -0.005136, 7.333494], [1.484008, -0.077675, 10.305429], [2.956916, 4.045829, 0.013198], [2.952712, 4.053643, 2.934655], [2.954693, 4.054115, 5.854234], [2.961559, 4.050034, 8.731253], [-0.070756, 7.844022, 2.931955], [-0.070759, 7.845654, 5.854234], [-0.061112, 7.86961, 8.77551], [1.396982, 1.885865, 1.452633], [1.391774, 1.89577, 4.390675], [1.393702, 1.877002, 7.312682], [1.496419, 10.004817, 1.459782], [1.49216, 10.003999, 4.390675], [1.491175, 10.002915, 7.318061], [1.487658, 10.001333, 10.276886], [4.345018, 1.077188, -0.044269], [4.369233, 1.077978, 2.911383], [4.36664, 1.090225, 5.854234], [4.341223, 1.054702, 8.799414], [-1.48003, 10.815646, 2.915055], [-1.482705, 10.809544, 5.854234], [-1.493151, 10.780313, 8.797331], [-0.02497, 4.854598, 1.445688], [-0.020172, 4.85966, 4.390675], [-0.016114, 4.872884, 7.327565], [2.885494, 7.014239, 1.436997], [2.904107, 7.040109, 4.390675], [2.90626, 7.033067, 7.33101], [2.903734, 7.108013, 10.26963], [0.114806, 1.894188, 11.810489], [0.124388, 1.845906, 14.915932], [0.124463, 1.898251, 18.041705], [2.713068, 1.929148, 11.816883], [2.699925, 1.914198, 14.915932], [2.708569, 1.924622, 18.02889], [2.766551, 2.086874, 0.005571], [0.053244, 5.92156, 11.803051], [0.081473, 5.960516, 14.915932], [0.041154, 5.910066, 18.058698], [2.868884, 6.175653, 11.846275], [2.884806, 6.1848, 14.915932], [2.860226, 6.153527, 17.996274], [2.844215, 5.954475, -0.079705], [0.130983, 9.848457, 11.752377], [0.124481, 9.860143, 14.915932], [0.122055, 9.845979, 18.045201], [2.684877, 9.929105, 11.762539], [2.716073, 9.915965, 14.915932], [2.714458, 9.934, 18.028527], [2.702475, 9.946865, 0.000884], [4.298376, -0.031581, 10.292477], [4.295303, 0.002837, 13.368388], [4.298058, 0.012219, 16.47294], [4.304122, 0.03411, 19.578453], [1.505389, 3.828132, 13.346309], [1.491757, 3.828511, 16.47294], [1.556024, 3.857208, 19.707356], [4.25148, 3.987903, 10.081248], [4.349435, 3.946694, 13.347613], [4.354042, 3.953221, 16.47294], [4.230011, 3.980372, 19.780702], [-1.25623, 7.98495, 13.353842], [-1.255547, 7.968567, 16.47294], [-1.299723, 7.934432, 19.578846], [1.302098, 8.071401, 10.237043], [1.289231, 8.060619, 13.354132], [1.29488, 8.059449, 16.47294], [1.299737, 8.034564, 19.581185], [-1.47238, 11.779618, 13.360105], [-1.4658, 11.780909, 16.47294], [-1.44613, 11.81676, 19.562846], [3.009446, 4.077381, 11.761518], [2.986466, 4.070566, 14.915932], [3.00553, 4.061161, 18.07495], [-0.09033, 7.867638, 11.789038], [-0.081876, 7.893461, 14.915932], [-0.092148, 7.866323, 18.044059], [-0.102244, 7.859796, -0.030565], [1.32532, 1.843831, 10.280003], [1.294533, 1.811584, 13.36156], [1.287049, 1.800405, 16.47294], [1.324003, 1.844444, 19.590484], [1.523323, 10.00847, 13.347148], [1.520232, 10.016515, 16.47294], [1.527535, 10.013116, 19.585545], [4.322003, 0.988808, 11.81798], [4.311477, 0.996902, 14.915932], [4.327493, 1.004034, 18.022471], [-1.492631, 10.779732, 11.815685], [-1.484358, 10.798468, 14.915932], [-1.476825, 10.798717, 18.027761], [-1.482991, 10.815243, -0.041354], [0.01015, 4.913397, 10.24761], [0.038723, 4.949161, 13.368095], [0.034155, 4.96661, 16.47294], [9.9e-05, 4.886596, 19.61217], [2.918892, 7.177941, 13.37479], [2.917659, 7.170362, 16.47294], [2.893814, 7.066631, 19.585743]]}}, "run_times": ["r²SCAN relaxation of a strained layer in the DFT code, 2 runs (20 atoms): 23 to 55 s each on 16 vCPUs (AMD EPYC).", "r²SCAN bands and permittivity of a strained layer in the DFT code, 2 runs (20 atoms): 193 to 321 s each on 16 vCPUs (AMD EPYC).", "r²SCAN, HSE06, dielectric-dependent hybrid and spin–orbit levels of a strained layer in the DFT code, 2 runs (20 atoms): 45 to 89 s each on 16 vCPUs (AMD EPYC).", "r²SCAN relaxation of the superlattice (140 atoms): 461 s on 16 vCPUs (AMD EPYC)."]}